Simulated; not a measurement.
{"formula": "Pd2Cu3Au", "space_group": "Cmmm", "property": "relaxed structure and formation energy", "method": {"name": "r²SCAN", "program": "dft", "known_error": "On alloys and other crystals with few anions or none in our tests, it missed measured formation enthalpies by 0.05 eV per atom and volumes by 1.5% on average. Its competing phases and elements may have used any of our builds. Put on one zero, their energies agreed within 0.13 meV per atom in nine of ten, but about one magnetic run in fifty ended in another state."}, "notes": ["A learned potential took the relaxation's first steps, and DFT finished it. No distortion of lower symmetry was looked for, except any that an order of spins or orbitals brings, so the crystal may be unstable against one.", "The values with spin–orbit coupling rest on a further run, with no atom moved. All the others leave it out.", "The hull is built from a list of measured and predicted phases of these elements, in the same method. Most of those were relaxed by a learned potential and then loosely by DFT, which in a few left the potential's cell as it was.", "In our tests the cohesive energies of 22 transition metals missed by 0.4 eV per atom on average, and a compound carries its elements' errors in proportion.", "The states at the Fermi level are averaged over about 0.1 eV.", "A label such as Cu1 counts that element's sites, in the structure's order.", "The formation energy is relative to fcc Pd (ferromagnetic in r²SCAN, unlike the real metal; the moments lower that metal by about 10 meV per Pd atom), fcc Cu and fcc Au.", "Our list of phases has no other structure of this formula, so none was compared."], "values": {"formation_energy_eV_per_atom": -0.134, "energy_above_hull_meV_per_atom": 6, "cohesive_energy_eV_per_atom": 4.02, "band_gap_eV": 0.0, "states_at_fermi_level_per_eV_per_atom": 0.24, "unenhanced_sommerfeld_coefficient_mJ_per_K2_per_mol_of_atoms": 0.57, "density_g_per_cm3": 12.18, "volume_Å3_per_atom": 13.64, "magnetic_order": "none", "formation_energy_with_spin_orbit_eV_per_atom": -0.139, "band_gap_with_spin_orbit_eV": 0.0, "states_at_fermi_level_with_spin_orbit_per_eV_per_atom": 0.25, "dimensions_of_bonding": 3, "is_polar": false, "nearest_neighbours_Å": {"Pd–Cu": 2.59, "Cu–Au": 2.63}, "neighbours": {"Pd": "8 Cu (2 at 2.59 and 6 at 2.63 Å), 2 Pd at 2.84 Å and 2 Au at 2.85 Å [cuboctahedron]", "Cu1": "4 Au at 2.63 Å, 4 Pd at 2.63 Å and 4 Cu at 2.87 Å [cuboctahedron]", "Cu2": "6 Pd (2 at 2.59 and 4 at 2.63 Å), 2 Au at 2.65 Å and 4 Cu (2 at 2.79 and 2 at 2.87 Å) [cuboctahedron]", "Au": "8 Cu (4 at 2.63 and 4 at 2.65 Å) and 4 Pd at 2.85 Å [cuboctahedron]"}, "shortest_distances_of_other_pairs_Å": {"Au–Au": 3.38}, "lowest_mixture_of_other_formulas": [{"formula": "PdCu2Au", "space_group": "I4/mmm", "share_of_atoms": 0.5, "formation_energy_eV_per_atom": -0.14, "structure_is_from": "OQMD"}, {"formula": "Pd5Cu6Au", "space_group": "Cmmm", "share_of_atoms": 0.5, "formation_energy_eV_per_atom": -0.139, "structure_is_from": "OQMD"}], "energy_above_that_mixture_meV_per_atom": 6}, "structure": {"cell": {"a": 4.02, "b": 12.059, "c": 3.377}, "sites": [["Pd", "4i", 0, 0.333, 0], ["Cu", "2c", 0.5, 0, 0.5], ["Cu", "4j", 0, 0.1696, 0.5], ["Au", "2a", 0, 0, 0]], "relaxed_in": "r²SCAN", "before_relaxation": {"source": "a calculated one from the Alexandria database", "space_group": "Cmmm", "cell": {"a": 4.037, "b": 12.08, "c": 3.491}, "sites": [["Pd", "4i", 0, 0.333, 0], ["Cu", "2c", 0.5, 0, 0.5], ["Cu", "4j", 0, 0.1699, 0.5], ["Au", "2a", 0, 0, 0]]}}, "notes_on_the_results": {"notes": ["The relaxed crystal is itself among the listed phases, one from Alexandria.", "No lower state came from starting with parallel spins.", "Its electrons could fill whole bands, but these overlap the next by at least 1.96 eV."]}, "run_times": {"relaxation_and_ground_state": ["The learned potential PET-MAD, first guess at the structure, which DFT may not use (6 atoms): 11 s on 4 vCPUs (AMD EPYC).", "r²SCAN single point, 5 runs (6 atoms): from 8 s (120 k-points, spin-polarised) to 17 s (1,080 k-points) on 4 vCPUs (AMD EPYC), summing to 58 s.", "r²SCAN relaxation (6 atoms, 448 k-points, 7 steps): 19 s on 4 vCPUs (AMD EPYC).", "r²SCAN single point with band energies (6 atoms, 576 k-points, bands at 415 k-points): 9 s on 16 vCPUs (AMD EPYC).", "r²SCAN single point with density of states (6 atoms, 256 k-points, 2,048-point k-mesh for the density of states): 18 s on 4 vCPUs (AMD EPYC).", "r²SCAN+SOC single point with density of states (6 atoms, 256 k-points, 2,048-point k-mesh for the density of states): 19 s on 16 vCPUs (AMD EPYC).", "Together these used 15 vCPU-minutes."]}}